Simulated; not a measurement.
{"formula": "TiSe", "space_group": "P-6m2", "property": "relaxed structure and formation energy", "method": {"name": "r²SCAN", "program": "dft", "known_error": "On compounds other than oxides and halides in our tests, it missed measured formation enthalpies by 0.06 eV per atom and volumes by 1.6% on average. Its competing phases and elements may have used any of our builds. Put on one zero, their energies agreed within 0.13 meV per atom in nine of ten, but about one magnetic run in fifty ended in another state."}, "notes": ["A learned potential took the relaxation's first steps, and DFT finished it. No distortion of lower symmetry was looked for, except any that an order of spins or orbitals brings, so the crystal may be unstable against one.", "The hull is built from a list of measured and predicted phases of these elements, in the same method. Most of those were relaxed by a learned potential and then loosely by DFT, which in a few left the potential's cell as it was.", "In our tests the cohesive energies of 22 transition metals missed by 0.4 eV per atom on average, and a compound carries its elements' errors in proportion.", "The states at the Fermi level are averaged over about 0.1 eV.", "The formation energy is relative to ω-Ti (lower in r²SCAN than its usual form) and trigonal Se."], "values": {"formation_energy_eV_per_atom": -1.281, "energy_above_hull_meV_per_atom": 0, "cohesive_energy_eV_per_atom": 4.89, "band_gap_eV": 0.0, "states_at_fermi_level_per_eV_per_atom": 0.17, "unenhanced_sommerfeld_coefficient_mJ_per_K2_per_mol_of_atoms": 0.4, "density_g_per_cm3": 6.16, "volume_Å3_per_atom": 17.1, "magnetic_order": "none", "dimensions_of_bonding": 3, "is_polar": false, "nearest_neighbours_Å": {"Ti–Se": 2.6}, "neighbours": {"Ti": "6 Se at 2.60 Å and 8 Ti (2 at 3.38 and 6 at 3.42 Å) [TiSe₆ trigonal prism]", "Se": "6 Ti at 2.60 Å"}, "lowest_mixture_of_other_formulas": [{"formula": "Ti5Se4", "space_group": "I4/m", "share_of_atoms": 0.562, "formation_energy_eV_per_atom": -1.177, "structure_is_from": "the Materials Project"}, {"formula": "Ti3Se4", "space_group": "P6_3/m", "share_of_atoms": 0.438, "formation_energy_eV_per_atom": -1.366, "structure_is_from": "the Materials Project"}], "energy_above_that_mixture_meV_per_atom": -21}, "measured": ["Measured on TiSe (phase not stated): formation enthalpy -222 kJ/mol (298.15 K, provisional value, uncertainty 42 kJ/mol, phase homogeneity range uncertain, calorimetry).", "Measured on TiSe (phase not stated): formation enthalpy -222 kJ/mol, or -1.15 eV/atom (298.15 K, provisional value, uncertainty 42 kJ/mol, phase homogeneity range uncertain, calorimetry).", "Measured on TiSe (P63/mmc): volume 17.06 Å³/atom (diffraction)."], "structure": {"cell": {"a": 3.418, "c": 3.38}, "sites": [["Ti", "1a", 0, 0, 0], ["Se", "1d", "1/3", "2/3", 0.5]], "relaxed_in": "r²SCAN", "before_relaxation": {"source": "a calculated one from the Open Quantum Materials Database", "space_group": "P-6m2", "cell": {"a": 3.407, "c": 3.391}, "sites": [["Ti", "1a", 0, 0, 0], ["Se", "1d", "1/3", "2/3", 0.5]]}}, "notes_on_the_results": {"notes": ["Through its 6 Se, Ti shares faces with 2 Ti, edges with 6 Ti, and corners with 12 Ti (Ti–Se–Ti 135°).", "Another structure of this formula, a measured one (COD 1538229) in space group Pnma, lies 13 meV per atom above the crystal.", "The relaxed crystal is itself among the listed phases, one built by analogy with a form of TiS.", "No lower state came from starting with parallel spins.", "It has no gap, as the valence and conduction bands overlap, by at least 0.23 eV."]}, "run_times": {"relaxation_and_ground_state": ["The learned potential PET-MAD, first guess at the structure, which DFT may not use (2 atoms): 10 s on 4 vCPUs (AMD EPYC).", "r²SCAN single point, 4 runs (2 atoms): from 4 s (1,872 k-points, light settings) to 9 s (1,872 k-points, spin-polarised, light settings) on 4 vCPUs (AMD EPYC), summing to 26 s.", "r²SCAN relaxation, 2 runs (2 atoms): 13 s (15×15×15 k-mesh, 5 steps) and 16 s (7,220 k-points, 4 steps) on 4 vCPUs (AMD EPYC).", "r²SCAN single point with band energies, 4 runs (2 atoms, 12×12×12 k-mesh): from 6 s (bands at 26 k-points) to 13 s (bands at 1,458 k-points) on 4 vCPUs (AMD EPYC), summing to 32 s.", "Together these used 6.5 vCPU-minutes."]}}